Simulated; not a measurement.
{"formula": "Ga2MoO4(SeO3)2", "space_group": "Pnma", "property": "spin–orbit splittings at the band edges", "method": {"name": "r²SCAN with spin–orbit coupling", "program": "dft", "known_error": "In our tests on 11 semiconductors with no atom heavier than tellurium, r²SCAN's split-off energies were typically 5% under the measured ones (in Carrier and Wei, arXiv:cond-mat/0403409), while its gaps are usually too narrow, and its spin splittings have had only one test against measurement (Sakano et al., arXiv:1205.3005)."}, "notes": ["The bands, and so the gap, were made self-consistent with spin–orbit coupling, with no atom moved.", "The crystal has an inversion, which with time reversal keeps every level twofold, so no band's spins are split.", "Coordinates of k are in the reciprocal axes of the conventional cell.", "The remaining notes are on the crystal's structure and ground state.", "In a wide-gap oxide of Ti, V, Nb, Ta, Mo or W, the gap in r²SCAN is typically 0 to 15% below the measured edge of absorption, by our tests."], "structure": {"cell": {"a": 8.802, "b": 6.034, "c": 15.056}, "sites": [["Ga", "8d", 0.0025, 0.0061, 0.1478], ["Mo", "4c", 0.333, 0.25, 0.1634], ["Se", "4c", 0.2723, 0.25, 0.4931], ["Se", "4c", 0.3109, 0.25, 0.8076], ["O", "4c", 0.1101, 0.25, 0.7991], ["O", "4c", 0.1314, 0.25, 0.1101], ["O", "4c", 0.4051, 0.25, 0.5813], ["O", "4c", 0.4094, 0.25, 0.28], ["O", "8d", 0.0838, 0.5268, 0.6147], ["O", "8d", 0.1619, 0.5285, 0.9364], ["O", "8d", 0.161, 0.5285, 0.2395]], "relaxed_in": "r²SCAN", "starting_structure": "a measured one from the Crystallography Open Database"}, "values": {"r²SCAN_gap_without_the_coupling_eV": 3.93, "r²SCAN_gap_with_the_coupling_eV": 3.93, "valence_top_at": "Γ", "conduction_bottom_at": "near k = (0, 0.25, 0)", "valence_spin_splitting_meV": 0, "valence_spin_splitting_coefficient_α_eV_Å": 0, "conduction_spin_splitting_meV": 0, "conduction_spin_splitting_coefficient_α_eV_Å": 0}, "ground_state": {"method": "r²SCAN", "program": "dft", "energy_above_hull_meV_per_atom": 0, "magnetic_order": "none"}, "notes_on_the_results": {"notes": ["Without the coupling, neither edge is a threefold level that lies clear of the other bands, so no split-off energy is given."]}, "run_times": {"this_property": ["r²SCAN+SOC single point with band energies (60 atoms, 12 k-points, with a search for the band edges over many further k-points): 81 s on 16 vCPUs (AMD EPYC)."]}}